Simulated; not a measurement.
{"formula": "Sr3In2O6", "space_group": "I4/mmm", "property": "refractive index and optical absorption", "method": {"name": "r²SCAN by independent particles, moved to HSE06's gap, without excitons, local fields, phonons or spin–orbit coupling", "program": "dft", "known_error": "In our tests on 54 crystals with direct gaps over 1.2 eV, it missed the refractive index measured below the gap by 3% on average, while Abbe numbers were about a quarter too high, and absorption near the edge was often only half the measured."}, "notes": ["The onsets share the error of HSE06's gap. In our tests on 31 oxides and halides of Zn, Cd, Ga, In, Ge, Sn or Sb, HSE06's gap was nearly always narrower than the measured one, by 0.55 eV on average.", "The remaining notes are on the crystal's structure and ground state.", "The gap of an oxide of Zn, Cd, In or tetravalent Sn in r²SCAN is often half the real one."], "caution": "Some of these results are doubtful; see the notes after them.", "values": {"refractive_index_at_long_wavelengths": 1.91, "electronic_permittivity": 3.66, "refractive_index_at_589_nm": 1.97, "refractive_index_at_589_nm_by_polarisation": {"across c": 1.99, "along c": 1.94}, "birefringence_at_long_wavelengths": 0.034, "birefringence_at_589_nm": 0.045, "abbe_number": null, "onset_of_direct_absorption_at_1_per_μm_eV": 3.17, "onset_above_band_gap_eV": 0.94, "onset_of_direct_absorption_at_10_per_μm_eV": 3.55, "direct_absorption_at_589_nm_per_μm": 0, "efficiency_of_an_ideal_solar_cell_0.5_μm_thick_by_direct_absorption_percent": 1.9}, "structure": {"cell": {"a": 4.12, "c": 20.378}, "sites": [["Sr", "2a", 0, 0, 0], ["Sr", "4e", 0, 0, 0.1828], ["In", "4e", 0, 0, 0.3997], ["O", "4e", 0, 0, 0.2984], ["O", "8g", 0, 0.5, 0.0806]], "relaxed_in": "r²SCAN", "starting_structure": "a calculated one from the Open Quantum Materials Database"}, "ground_state": {"method": "r²SCAN", "program": "dft", "energy_above_hull_meV_per_atom": 81, "magnetic_order": "none"}, "notes_on_the_results": {"notes": ["Every transition is moved up by 0.91 eV, which makes the least direct gap 3.16 eV, as in HSE06. The band gap in HSE06 is 2.23 eV, and without phonons nothing is absorbed between the two.", "The transition across r²SCAN's least direct gap, at Γ, is allowed: its Kane energy 2|p|²/m is 3.67 eV, as a mean over polarisations (3.6 across c and 3.8 along c). That is summed over the 3 transitions within about 0.03 eV of the lowest.", "The polarisations' onsets lie close together: their spread, from where one reaches 1 per μm to where all do, is 0.02 eV.", "Up to 10 eV, the mean ε₂, smoothed, has peaks of 1.1 at 3.6 eV and 4.8 at 8.4 eV.", "The mean index rises by 0.0532 from 656 to 486 nm, for an Abbe number of 18.3, which doesn't count, since with phonons the crystal would absorb some of that light across its indirect gap.", "Sunlight (AM1.5G) offers 10.1 mA/cm² above the band gap of 2.23 eV, of which a film 500 nm thick on a mirror, with no reflection at its front, absorbs 1.1 by direct transitions. With only the radiative loss of a perfect absorber with that gap, a film's efficiency would be 1.9%. With so indirect a gap a real film also absorbs with a phonon's help, as silicon does, and could be far more efficient."]}, "run_times": {"this_property": ["HSE06 single point with band energies (11 atoms, 147 k-points, bands at 2 k-points): 28 s on 16 vCPUs (Intel Xeon).", "r²SCAN single point with independent-particle optics, 2 runs (11 atoms, 100 k-points): 9 s (1 k-point for the optics, 32 empty bands) and 1.9 min (52 empty bands) on 4 vCPUs (AMD EPYC).", "Together these used 15 vCPU-minutes."]}}